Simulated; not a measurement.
{"formula": "La3Mg2Pd3In", "space_group": "Amm2", "property": "relaxed structure and formation energy", "method": {"name": "r²SCAN", "program": "dft", "known_error": "On alloys and other crystals with few anions or none in our tests, it missed measured formation enthalpies by 0.05 eV per atom and volumes by 1.5% on average. Its competing phases and elements may have used any of our builds. Put on one zero, their energies agreed within 0.13 meV per atom in nine of ten, but about one magnetic run in fifty ended in another state."}, "notes": ["A learned potential took the relaxation's first steps, and DFT finished it. No distortion of lower symmetry was looked for, except any that an order of spins or orbitals brings, so the crystal may be unstable against one.", "The hull is built from a list of measured and predicted phases of these elements, in the same method. Most of those were relaxed by a learned potential and then loosely by DFT, which in a few left the potential's cell as it was.", "In our tests the cohesive energies of 22 transition metals missed by 0.4 eV per atom on average, and a compound carries its elements' errors in proportion.", "The states at the Fermi level are averaged over about 0.1 eV.", "A label such as La1 counts that element's sites, in the structure's order.", "Our list of phases has no other structure of this formula, so none was compared."], "structure": {"cell": {"a": 4.165, "b": 13.459, "c": 7.755}, "sites": [["La", "2a", 0, 0, 0], ["La", "4d", 0, 0.206, 0.3658], ["Mg", "4e", 0.5, 0.1172, 0.6933], ["Pd", "2a", 0, 0, 0.587], ["Pd", "4e", 0.5, 0.1668, 0.0761], ["In", "2b", 0.5, 0, 0.3418]], "relaxed_in": "r²SCAN", "before_relaxation": {"source": "a calculated one, made by putting other elements into a structure from the Materials Project or the Crystallography Open Database and relaxing it with the learned potential PET-OMat", "space_group": "Amm2", "cell": {"a": 4.154, "b": 13.548, "c": 7.81}, "sites": [["La", "2a", 0, 0, 0], ["La", "4d", 0, 0.2052, 0.3673], ["Mg", "4e", 0.5, 0.1186, 0.6971], ["Pd", "2a", 0, 0, 0.587], ["Pd", "4e", 0.5, 0.1682, 0.0758], ["In", "2b", 0.5, 0, 0.338]]}}, "values": {"formation_energy_eV_per_atom": -0.737, "energy_above_hull_meV_per_atom": 1, "cohesive_energy_eV_per_atom": 4.06, "band_gap_eV": 0.0, "states_at_fermi_level_per_eV_per_atom": 0.67, "unenhanced_sommerfeld_coefficient_mJ_per_K2_per_mol_of_atoms": 1.57, "density_g_per_cm3": 6.87, "volume_Å3_per_atom": 24.15, "magnetic_order": "none", "dimensions_of_bonding": 3, "is_polar": true, "nearest_neighbours_Å": {"Mg–Pd": 2.74, "Pd–In": 2.82, "La–Pd": 3.11}, "neighbours": {"La1": "5 Pd (4 at 3.12 and 1 at 3.20 Å), 2 In at 3.37 Å, 4 Mg at 3.53 Å and 2 La at 3.97 Å", "La2": "5 Pd (2 at 3.11, 2 at 3.15 and 1 at 3.26 Å), 4 Mg (2 at 3.43 and 2 at 3.50 Å), 2 In at 3.47 Å and 6 La at 3.97 to 4.16 Å", "Mg": "4 Pd (2 at 2.74, 1 at 3.04 and 1 at 3.05 Å), 1 In at 3.15 Å, 1 Mg at 3.16 Å and 6 La (2 at 3.43, 2 at 3.50 and 2 at 3.53 Å)", "Pd1": "4 Mg at 2.74 Å, 2 In at 2.82 Å and 3 La (1 at 3.20 and 2 at 3.26 Å)", "Pd2": "2 Mg at 3.04 and 3.05 Å, 1 In at 3.05 Å and 6 La (2 at 3.11, 2 at 3.12 and 2 at 3.15 Å)", "In": "4 Pd (2 at 2.82 and 2 at 3.05 Å), 2 Mg at 3.15 Å and 6 La (2 at 3.37 and 4 at 3.47 Å)"}, "lowest_mixture_of_other_formulas": [{"formula": "LaMgPd", "space_group": "P-62m", "share_of_atoms": 0.444, "formation_energy_eV_per_atom": -0.659, "structure_is_from": "the Materials Project"}, {"formula": "La2Pd2In", "space_group": "P4/mbm", "share_of_atoms": 0.37, "formation_energy_eV_per_atom": -0.896, "structure_is_from": "the Materials Project"}, {"formula": "LaMgIn", "space_group": "P-62m", "share_of_atoms": 0.111, "formation_energy_eV_per_atom": -0.542, "structure_is_by_analogy": true}, {"formula": "MgPd", "space_group": "Pm-3m", "share_of_atoms": 0.074, "formation_energy_eV_per_atom": -0.717, "structure_is_from": "the Materials Project"}], "energy_above_that_mixture_meV_per_atom": 1}, "notes_on_the_results": {"notes": ["The formation energy is relative to double hcp La, hcp Mg, fcc Pd (ferromagnetic in r²SCAN, unlike the real metal; the moments lower that metal by about 10 meV per Pd atom) and tetragonal In.", "The relaxed crystal is itself among the listed phases, one built by analogy with a form of Ce₃Mg₂Au₃In.", "No lower state came from starting with parallel or opposed spins."]}, "run_times": {"relaxation_and_ground_state": ["The learned potential PET-MAD, first guess at the structure, which DFT may not use (9 atoms): 10 s on 4 vCPUs (AMD EPYC).", "r²SCAN single point, 15 runs (9 atoms): from 16 s (144 k-points, light settings) to 38 s (144 k-points, spin-polarised, light settings) on 4 vCPUs (AMD EPYC), summing to 7.8 min.", "r²SCAN single point, 4 runs (18 atoms, 72 k-points, spin-polarised, light settings): 19 to 23 s each on 16 vCPUs (AMD EPYC), summing to 83 s.", "r²SCAN relaxation (9 atoms, 180 k-points, 6 steps): 17 s on 16 vCPUs (AMD EPYC).", "r²SCAN single point with band energies (9 atoms, 210 k-points, bands at 197 k-points): 20 s on 16 vCPUs (AMD EPYC).", "Together these used 64 vCPU-minutes."]}}